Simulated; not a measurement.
{"material": "amorphous Zr₅₀Si₂₂Hf₂₀La₈ oxide", "family": "amorphous high-κ oxides", "design": {"base": "Zr", "second": "Hf", "second_percent": 20, "third": "Si", "third_percent": 22, "fourth": "La", "fourth_percent": 8, "nitrogen": 0}, "nominal_atomic_percent": {"Hf": 6.76, "La": 2.7, "O": 66.22, "Si": 7.43, "Zr": 16.89}, "method": "One cell of this glass, which learned potentials quenched from the melt and DFT then relaxed. One cell's values scatter about the glass's. Springs kept the hot anions from pairing. So fast a quench leaves more disorder than a real glass has, and the composition may really crystallise or unmix. VASP then calculated the cells in r²SCAN+rVV10 at one k-point, without spin. A cell counts as relaxed if no force is over 0.15 eV/Å. A learned potential proposes how the ions follow a strain or a field, and directions in which it slides are pinned. That can leave one cell's modulus a fifth too high. The moduli are Voigt's averages, an upper bound. Neighbours are counted within 1.32 times the cation's usual distance to its three nearest anions, and their means are over the cations. The mean bond length averages each kind of bond's median. The formation energy is from the elements' crystals and molecules, whose runs had their own cutoff and k-meshes, with no correction. The electrons' responses are plain r²SCAN's. The spectrum is of independent electrons on a finer mesh, with the empty bands raised by HSE06's shift. Tauc's line is fitted where α is 30,000 to 200,000 per cm, and no gap is given where it ends well below the cells' lowest transitions. The index is at 633 nm, from ε∞ in a finite field, with that spectrum's dispersion.", "check_against_measurements": {"summary": "Against measurements on dense films and bulk glasses of oxides and oxynitrides, this method's mean error, and its root-mean-square error in a change, were: density 1% low and 5% (45 cases); Young's modulus 18% low and 21% (29 cases); index 1% high and 3% (34 cases); dielectric constant κ 3% low and 37% (76 cases); Tauc gap 13% low and 23% (31 cases, and 1 with no value). Over amorphous materials of all sorts, they were 1% high and 2% for 50 bond lengths, and 1% high and 13% for 53 coordination numbers. No formation energy or thermal conductivity was compared.", "properties": {"density": {"bar": "met", "least_change_taken_as_resolved": "12%"}, "Young's modulus": {"bar": "missed, with an error in a change of 21% (23% among films), against a bar of 11% and 64% for predicting no change", "least_change_taken_as_resolved": "26%"}, "refractive index": {"bar": "missed, with an error in a change of 4.1% among films, against a bar of 3.5% and 19% for predicting no change", "least_change_taken_as_resolved": "7%"}, "dielectric constant κ": {"bar": "missed, with an error in a change of 37% (45% among films), against a bar of 15% and 90% for predicting no change", "least_change_taken_as_resolved": "57%"}, "Tauc gap": {"bar": "missed, with an error in a change of 23%, against a bar of 9% and 39% for predicting no change", "least_change_taken_as_resolved": "26%"}, "mean bond length": {"bar": "missed, with an error in a change of 2.7% among films, against a bar of 2% and 22% for predicting no change", "least_change_taken_as_resolved": "4%"}, "mean coordination number": {"bar": "missed, with an error in a change of 13% (15% among films), against a bar of 10% and 69% for predicting no change", "least_change_taken_as_resolved": "17%"}}}, "known_limit": "In the comparison with measurements, five of nine films with much La or Zr had a calculated κ of 1.6 to 1.8 times the measured one, though two of LaLuO₃ had a third too little. So a rise in κ that comes from adding either may not be real.", "atoms_in_the_cell": {"Hf": 7, "La": 2, "O": 67, "Si": 8, "Zr": 17}, "density_g_per_cm3": 5.77, "youngs_modulus_gpa": 120.669, "mean_coordination": 5.941, "mean_bond_length_angstrom": 2.074, "formation_energy_ev_per_atom": -3.529, "bulk_modulus_gpa": 111.6, "shear_modulus_gpa": 45.715, "failures": [], "structure_from_the_learned_potential": {"cubic_cell_side_angstrom": 10.815, "positions_angstrom": {"Hf": [[10.622, 5.8, 6.988], [1.358, 8.748, 5.231], [4.698, 8.416, 7.238], [7.874, 9.292, 6.092], [7.305, 9.625, 1.105], [8.265, 7.4, 8.978], [5.825, 10.677, 4.269]], "La": [[5.529, 2.296, 1.6], [2.373, 5.252, 10.709]], "O": [[8.656, 5.542, 7.589], [9.876, 4.406, 2.719], [3.213, 8.593, 8.986], [9.028, 9.813, 7.725], [2.394, 1.565, 1.782], [3.653, 4.332, 8.486], [6.215, 6.456, 1.695], [9.558, 1.828, 3.973], [1.569, 2.899, 9.944], [10.242, 7.276, 8.465], [9.373, 6.795, 1.746], [8.398, 8.585, 10.588], [6.236, 1.886, 4.255], [5.515, 8.682, 0.278], [7.395, 0.764, 0.852], [4.624, 6.277, 10.328], [9.026, 9.704, 2.083], [6.971, 8.1, 7.654], [2.194, 5.926, 3.398], [4.552, 6.481, 7.585], [3.684, 3.694, 2.669], [6.509, 4.05, 7.844], [9.585, 4.151, 0.23], [5.616, 4.621, 5.076], [3.796, 0.293, 4.853], [1.249, 3.888, 1.614], [6.947, 3.505, 10.677], [7.88, 10.454, 4.398], [7.474, 3.503, 2.344], [3.06, 8.482, 6.193], [7.956, 3.26, 6.08], [7.354, 5.979, 10.087], [0.507, 4.084, 7.428], [2.252, 1.911, 7.521], [10.206, 1.168, 9.739], [4.499, 6.686, 3.992], [0.899, 9.439, 7.339], [6.571, 0.279, 6.493], [2.368, 0.439, 9.689], [5.834, 8.782, 5.417], [7.273, 0.99, 8.997], [10.73, 1.043, 6.822], [4.738, 1.045, 10.42], [5.203, 10.075, 8.432], [2.797, 9.755, 1.021], [2.717, 8.603, 3.574], [4.842, 0.131, 2.507], [6.448, 8.904, 2.851], [5.039, 1.846, 7.801], [7.842, 5.701, 3.47], [1.022, 7.182, 0.131], [0.305, 7.112, 5.582], [8.291, 7.654, 4.918], [0.596, 10.426, 2.075], [4.298, 3.597, 10.704], [1.879, 6.275, 8.403], [10.042, 9.703, 5.478], [9.796, 4.972, 5.21], [8.994, 3.084, 8.508], [1.295, 10.752, 4.484], [3.657, 7.172, 1.556], [2.612, 5.35, 6.122], [1.688, 2.793, 4.075], [0.29, 9.577, 10.404], [0.126, 8.203, 3.323], [10.273, 1.956, 1.326], [3.819, 2.898, 5.535]], "Si": [[6.072, 0.581, 8.025], [5.092, 7.179, 0.762], [2.235, 2.976, 2.573], [10.449, 3.545, 1.461], [8.11, 4.012, 7.529], [10.379, 10.305, 7.004], [3.188, 7.129, 3.109], [3.167, 5.617, 7.594]], "Zr": [[8.556, 3.499, 4.111], [0.877, 0.638, 0.29], [5.789, 2.845, 5.975], [3.966, 10.02, 10.276], [8.4, 1.996, 10.305], [0.327, 2.397, 8.329], [9.784, 6.535, 3.891], [3.662, 4.718, 4.551], [8.024, 5.202, 1.31], [1.21, 8.241, 9.151], [6.502, 7.193, 3.858], [2.79, 10.553, 2.832], [2.322, 1.507, 5.584], [10.541, 8.439, 1.287], [9.909, 10.754, 3.635], [3.441, 2.209, 9.268], [5.683, 4.686, 9.586]]}}, "structure_relaxed_by_dft": {"cubic_cell_side_angstrom": 10.798, "positions_angstrom": {"Hf": [[10.603, 5.793, 6.982], [1.348, 8.739, 5.231], [4.691, 8.393, 7.233], [7.861, 9.274, 6.078], [7.307, 9.608, 1.108], [8.255, 7.4, 8.951], [5.816, 10.651, 4.247]], "La": [[5.518, 2.296, 1.594], [2.358, 5.238, 10.681]], "O": [[8.63, 5.54, 7.568], [9.879, 4.404, 2.727], [3.227, 8.572, 8.967], [9.003, 9.763, 7.735], [2.418, 1.569, 1.763], [3.639, 4.316, 8.473], [6.211, 6.451, 1.695], [9.539, 1.831, 3.969], [1.552, 2.862, 9.95], [10.233, 7.266, 8.451], [9.372, 6.787, 1.74], [8.37, 8.573, 10.561], [6.22, 1.879, 4.237], [5.513, 8.671, 0.283], [7.389, 0.766, 0.861], [4.614, 6.275, 10.302], [9.022, 9.681, 2.077], [6.94, 8.079, 7.636], [2.169, 5.929, 3.402], [4.554, 6.451, 7.551], [3.684, 3.7, 2.672], [6.482, 4.045, 7.824], [9.582, 4.154, 0.227], [5.611, 4.633, 5.071], [3.796, 0.301, 4.829], [1.255, 3.89, 1.605], [6.933, 3.499, 10.651], [7.874, 10.436, 4.38], [7.477, 3.502, 2.32], [3.058, 8.449, 6.178], [7.936, 3.249, 6.067], [7.345, 5.979, 10.066], [0.522, 4.105, 7.498], [2.234, 1.907, 7.512], [10.179, 1.151, 9.726], [4.485, 6.679, 3.985], [0.901, 9.432, 7.337], [6.575, 0.28, 6.475], [2.37, 0.422, 9.658], [5.827, 8.78, 5.405], [7.262, 0.986, 8.982], [10.683, 1.041, 6.818], [4.737, 1.048, 10.391], [5.191, 10.063, 8.41], [2.783, 9.723, 1.01], [2.714, 8.6, 3.571], [4.845, 0.111, 2.474], [6.452, 8.873, 2.848], [5.021, 1.839, 7.775], [7.844, 5.68, 3.466], [1.021, 7.164, 0.131], [0.306, 7.104, 5.584], [8.284, 7.639, 4.915], [0.609, 10.42, 2.074], [4.276, 3.599, 10.692], [1.893, 6.282, 8.398], [10.019, 9.682, 5.486], [9.795, 4.954, 5.218], [8.97, 3.08, 8.497], [1.286, 10.737, 4.487], [3.652, 7.162, 1.556], [2.579, 5.331, 6.114], [1.67, 2.779, 4.055], [0.284, 9.564, 10.387], [0.131, 8.208, 3.341], [10.265, 1.952, 1.334], [3.801, 2.903, 5.524]], "Si": [[6.067, 0.582, 8.004], [5.085, 7.168, 0.759], [2.238, 2.975, 2.561], [10.438, 3.543, 1.465], [8.085, 4.008, 7.512], [10.349, 10.282, 7.013], [3.174, 7.126, 3.106], [3.159, 5.602, 7.578]], "Zr": [[8.533, 3.503, 4.101], [0.883, 0.64, 0.28], [5.769, 2.838, 5.962], [3.973, 10.002, 10.258], [8.381, 1.995, 10.295], [0.306, 2.388, 8.323], [9.795, 6.513, 3.891], [3.651, 4.727, 4.543], [8.02, 5.216, 1.296], [1.213, 8.231, 9.137], [6.499, 7.164, 3.867], [2.784, 10.536, 2.814], [2.31, 1.507, 5.573], [10.55, 8.431, 1.297], [9.888, 10.742, 3.638], [3.431, 2.208, 9.249], [5.671, 4.68, 9.57]]}}, "run_times": ["melt and quench on the learned potential PET-MAD-S 1.6 (with VASP's single points, to correct its pressure), 6 runs (98 to 103 atoms): 5,710 to 9,492 s each on 4 vCPUs (AMD EPYC).", "r²SCAN+rVV10 relaxation in VASP, 6 runs (98 to 103 atoms): 299 to 1,756 s each on 16 vCPUs (AMD EPYC, Intel Xeon).", "r²SCAN response to a field in VASP, 4 runs (98 to 101 atoms): 2,579 to 4,920 s each on 16 vCPUs (AMD EPYC).", "r²SCAN+rVV10 force constants in VASP, 4 runs (98 to 101 atoms): 717 to 1,336 s each on 16 vCPUs (AMD EPYC, Intel Xeon).", "r²SCAN+rVV10 elastic constants in VASP, 6 runs (98 to 103 atoms): 1,026 to 1,840 s each on 16 vCPUs (AMD EPYC).", "HSE06 levels in VASP, 4 runs (98 to 101 atoms): 197 to 448 s each on 16 vCPUs (AMD EPYC, Intel Xeon).", "r²SCAN optical spectrum in VASP, 4 runs (98 to 101 atoms): 512 to 1,017 s each on 16 vCPUs (AMD EPYC, Intel Xeon)."]}